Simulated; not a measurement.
{"formula": "BaMg2PtAg", "space_group": "I4mm", "property": "Bader charges", "method": {"name": "r²SCAN, with Bader's analysis of the density", "program": "our DFT code", "known_error": "In our tests on over 100 crystals, our DFT code's and VASP's mean charges of an element differed by 0.01 e in the median, and by about 0.3 e at most, in perchlorates, where our DFT code's match a calculation with all the electrons."}, "notes": ["A Bader charge is not an oxidation state: in a salt it's usually smaller, and in an alloy it also counts how the atoms share the space.", "Our own script averages the atoms' charges, and gives any maximum of the density on a bond between two like atoms of a non-metal or metalloid to those atoms.", "Electrons between the atoms, as in an electride, count as an atom's unless the density has a maximum there.", "The values leave out spin–orbit coupling."], "values": {"mean_charges_e": {"Ba": 1.24, "Mg": 1.41, "Pt": -2.49, "Ag": -1.56}, "mean_basin_volumes_Å3": {"Ba": 27.4, "Mg": 8.4, "Pt": 41.4, "Ag": 37.1}}, "structure": {"cell": {"a": 4.459, "c": 12.334}, "sites": [["Ba", "2a", 0, 0, 0], ["Mg", "4b", 0, 0.5, 0.2365], ["Pt", "2a", 0, 0, 0.6146], ["Ag", "2a", 0, 0, 0.3843]], "relaxed_in": "r²SCAN", "starting_structure": "a calculated one from the Open Quantum Materials Database"}, "ground_state": {"method": "r²SCAN", "program": "our DFT code", "energy_above_hull_meV_per_atom": 45, "magnetic_order": "none"}, "run_times": {"this_property": ["Our DFT code, r²SCAN single point with Bader charges (5 atoms, 800 k-points): 16 s on 4 vCPUs (AMD EPYC)."]}}